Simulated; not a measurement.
{"formula": "Tl2CeGeS4", "space_group": "P2/m", "property": "relaxed structure and formation energy", "method": {"name": "r²SCAN+rVV10", "program": "our DFT code", "known_error": "On compounds with a large volume per atom in our tests, it missed measured formation enthalpies by 0.06 eV per atom and volumes by 1.7% on average. Its competing phases and elements may have used any of our builds. Put on one zero, their energies agreed within 0.13 meV per atom in nine of ten, but about one magnetic run in fifty ended in another state."}, "notes": ["A learned potential took the relaxation's first steps, and DFT finished it. No distortion of lower symmetry was looked for, except any that an order of spins or orbitals brings, so the crystal may be unstable against one.", "The values with spin–orbit coupling rest on a further run, with no atom moved. All the others leave it out. In our tests on six compounds, our DFT code and VASP differed by 0.01 eV per atom on average in the coupling's effect on the formation energy.", "The hull is built from a list of measured and predicted phases of these elements, in the same method. Most of those were relaxed by a learned potential and then loosely by DFT, which in a few left the potential's cell as it was.", "Without spin–orbit coupling, which lowers free atoms of Tl, Pb, Bi and Po, the cohesive energy is too high.", "A label such as Tl1 counts that element's sites, in the structure's order.", "Our list of phases has no other structure of this formula, so none was compared.", "r²SCAN leaves the 4f electron of trivalent Ce at the Fermi level, which can make an insulator a metal. A partly filled 4f shell has several states in r²SCAN, and a calculation can end in one that is up to 0.1 eV per atom above the lowest.", "Its two gaps alone don't show whether spin–orbit coupling has inverted the bands.", "With spin–orbit coupling a gap in r²SCAN+rVV10 is usually too narrow, unless the bands are inverted, so it needn't be nearer the real one than the gap without."], "caution": "Some of these results are doubtful; see the notes after them.", "values": {"formation_energy_eV_per_atom": -0.977, "energy_above_hull_meV_per_atom": 107, "cohesive_energy_eV_per_atom": 4.15, "band_gap_eV": 0.34, "gap_is_direct": false, "least_direct_gap_eV": 0.36, "density_g_per_cm3": 6.14, "volume_Å3_per_atom": 25.35, "magnetic_order": "none", "formation_energy_with_spin_orbit_eV_per_atom": -0.941, "band_gap_with_spin_orbit_eV": 0.2, "least_direct_gap_with_spin_orbit_eV": 0.22, "dimensions_of_bonding": 3, "is_polar": false, "nearest_neighbours_Å": {"Ce–S": 2.69, "Ge–S": 2.7, "Tl–S": 3.19}, "neighbours": {"Tl1": "6 S (2 at 3.19 and 4 at 3.21 Å) [TlS₆ octahedron, angles 78 to 102°]", "Tl2": "6 S (4 at 3.19 and 2 at 3.20 Å) [TlS₆ octahedron, angles 78 to 102°]", "Ce": "6 S (2 at 2.69 and 4 at 2.75 Å) [CeS₆ octahedron, angles 85 to 95°]", "Ge": "6 S (2 at 2.70 and 4 at 2.73 Å) [GeS₆ octahedron, angles 85 to 95°]", "S1": "1 Ge at 2.70 Å, 2 Ce at 2.75 Å and 3 Tl at 3.19 Å", "S2": "1 Ce at 2.69 Å, 2 Ge at 2.73 Å and 3 Tl (1 at 3.20 and 2 at 3.21 Å)"}, "lowest_mixture_of_other_formulas": [{"formula": "Tl4GeS4", "space_group": "Cc", "share_of_atoms": 0.375, "formation_energy_eV_per_atom": -0.496, "structure_is_from": "the Materials Project"}, {"formula": "Ce3S5", "space_group": "Pnma", "share_of_atoms": 0.333, "formation_energy_eV_per_atom": -2.321, "structure_is_by_analogy": true}, {"formula": "Tl2GeS3", "space_group": "P-1", "share_of_atoms": 0.25, "formation_energy_eV_per_atom": -0.497, "structure_is_from": "the Materials Project"}, {"formula": "Ge", "share_of_atoms": 0.042}], "energy_above_that_mixture_meV_per_atom": 107}, "structure": {"cell": {"a": 6.922, "b": 4.029, "c": 7.616, "beta": 107.27}, "sites": [["Tl", "1a", 0, 0, 0], ["Tl", "1e", 0.5, 0.5, 0], ["Ce", "1f", 0, 0.5, 0.5], ["Ge", "1g", 0.5, 0, 0.5], ["S", "2m", 0.2362, 0, 0.6991], ["S", "2n", 0.2653, 0.5, 0.3046]], "relaxed_in": "r²SCAN+rVV10", "before_relaxation": {"source": "a calculated one from the Alexandria database", "space_group": "P2/m", "cell": {"a": 7.003, "b": 4.081, "c": 7.693, "beta": 107.33}, "sites": [["Tl", "1a", 0, 0, 0], ["Tl", "1e", 0.5, 0.5, 0], ["Ce", "1f", 0, 0.5, 0.5], ["Ge", "1g", 0.5, 0, 0.5], ["S", "2m", 0.2335, 0, 0.6966], ["S", "2n", 0.2641, 0.5, 0.3064]]}}, "notes_on_the_results": {"notes": ["With a gap as narrow as this crystal's, r²SCAN+rVV10 can put the wrong valley lowest, as it does in Ge.", "Through its 6 S, Tl1 shares edges with 6 Tl, 4 Ce and 2 Ge, and corners with 6 Ge. Through its 6 S, Tl2 shares edges with 6 Tl, 2 Ce and 4 Ge, and corners with 6 Ce. Through its 6 S, Ce shares edges with 6 Tl, 2 Ce and 4 Ge, and corners with 6 Tl. Through its 6 S, Ge shares edges with 6 Tl, 4 Ce and 2 Ge, and corners with 6 Tl.", "The formation energy is relative to hcp Tl, fcc Ce, diamond Ge and orthorhombic S₈.", "No moments survive from a start with parallel spins.", "The band gap is indirect, from the zone-boundary point k = (0, 0.5, 0) to the zone-boundary point k = (0.5, 0.5, −0.5). The least direct gap lies at the zone-boundary point k = (0, 0.5, 0). Here k is in the reciprocal axes of the conventional cell.", "In r²SCAN+rVV10, a gap as narrow as this crystal's is often half the real one, or less.", "Its Ce comes out tetravalent, with no moment, which is doubtful in a compound without N, O, F or Cl: in our tests Ce was trivalent in all 30 such compounds that had a gap and a measured structure, though most of their formulas ask for that. So the real crystal, if it exists, may have moments on Ce, and then a narrower gap or none, whatever the method's usual error."]}, "run_times": {"relaxation_and_ground_state": ["The learned potential PET-MAD, first guess at the structure, which DFT may not use (8 atoms): 9 s on 4 vCPUs (AMD EPYC).", "Our DFT code, r²SCAN+rVV10 single point, 4 runs (8 atoms): from 12 s (54 k-points, light settings) to 16 s (54 k-points, spin-polarised, light settings) on 4 vCPUs (Intel Xeon), summing to 56 s.", "Our DFT code, r²SCAN+rVV10 single point (8 atoms, 256 k-points): 8 s on 16 vCPUs (Intel Xeon).", "Our DFT code, r²SCAN+rVV10 relaxation, 2 runs (8 atoms): 10 s (96 k-points, 6 steps) and 11 s (200 k-points, 3 steps) on 16 vCPUs (Intel Xeon).", "Our DFT code, r²SCAN+rVV10 single point with band energies (8 atoms, 120 k-points, bands at 186 k-points): 10 s on 16 vCPUs (Intel Xeon).", "Our DFT code, r²SCAN+rVV10 single point with band energies (8 atoms, 120 k-points, bands at 30 k-points): 17 s on 4 vCPUs (Intel Xeon).", "Our DFT code, r²SCAN+rVV10+SOC single point with band energies, 2 runs (8 atoms, 54 k-points): 11 s (bands at 12 k-points) and 13 s (with a search for the band edges over many further k-points) on 16 vCPUs (Intel Xeon).", "Together these used 22 vCPU-minutes."]}}